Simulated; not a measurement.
{"material": "ZnO with Mg on 33.3% of the cation sites, stress-free", "wanted": "its permittivity, stiffness and piezoelectric constants", "series": ["ZnO with n Mg on cation sites, in a cell of 48 formula units, stress-free: the number n changes", "Wurtzites with 16 Mg on cation sites, in a cell of 48 formula units, stress-free: the host changes", "ZnO with 16 X on cation sites, in a cell of 48 formula units, stress-free: the element X changes"], "method": "Plane-wave PAW DFT in our DFT code, at 0 K, in a neutral periodic cell of 48 formula units, Zn32Mg16O48, with a smooth cutoff centred at 570 eV (510 in HSE06). Structures were searched with the learned potential PET-MAD, and relaxed on the forces of r²SCAN+rVV10. The cations are in one fixed quasi-random arrangement. The cell's a and c are relaxed, and it keeps its hexagonal shape. Values in r²SCAN, PBEsol, LDA and HSE06 are each relaxed again in that functional, on its own lattice. Gaps are between the last filled and the first empty level on four k-points that include Γ, after a search for lower electronic states. Optical permittivities and Born charges are by perturbation theory, on k-points that our DFT code refines. The ions' harmonic response, the stiffness and the Berry phases are by finite differences on a shifted 2×2×2 k-mesh, and in HSE06 on those four points.", "definitions": "Permittivities are relative and at fixed strain, stiffnesses are at fixed field, and piezoelectric constants are the proper ones. All are those of one domain, with no part from moving walls, hopping defects or a change of phase. Axis 3 is c, from a cation to the anion that it bonds along c, and the tensors are averaged about it. d33f = e33/C33 and e31f = e31 − e33·C13/C33 are a clamped film's, kt² = e33²/(e33² + ε₀·ε33·C33), and the sound speed is the longitudinal one at open circuit. The effective polar frequency is that at which one vibration with all the Born charges' strength would give the ions' part of the permittivity. The shifts are means along axis 3, for a field or a strain along it, and linearity is tested only there. Coordinations are Hoppe's effective ones.", "known_errors": ["Mean errors of r²SCAN+rVV10 against measurements at room temperature, with marks that were set beforehand: undoped wurtzites' stiffness, 5% on 15 values (mark 10%); undoped wurtzites' piezoelectric constants, 17% on 6 values (mark 20%); undoped wurtzites' static permittivity, 8% on 5 values (mark 15%); d33 in wurtzite alloys other than AlScN, 57% on 4 values (mark 30%), which misses; their gain in d33, 37% on 6 changes with doping (mark 50%); wurtzites' optical permittivity, 12% on 11 values (mark 10%) and 37% on 5 changes with doping (mark 50%), which misses.", "For ZnO and its alloys alone, the sizes were off by these amounts: static permittivity +12 to +18% (2 values); constants e +9 to +43% (3 values); constants d +71 to +122% (2 values); stiffness −19 to +14% (5 values); optical permittivity +13 to +20% (7 values).", "Most alloys' measured values are films' or resonators', and laboratories differ by up to about half, so that error may not all be the method's. Strained films, GaN's piezoelectric constants and hosts other than AlN, GaN and ZnO weren't checked against measurements.", "Against denser k-meshes, in three alloys, the semilocal permittivities, stiffnesses and e33 moved by 0.2% at most, and the shears' e by under 2%.", "In 8 polar cells VASP, along our DFT code's patterns of shifts, differed on average by 12.6% in the ions' part of ε33, 1.2% in e33 and 0.3% in C33.", "In 12 nitride alloys, the standard deviation between two or three quasi-random arrangements was 0 to 8% in e33, 1 to 12% in d33f and 0 to 5% in ε33."], "phases": {"wurtzite": {"static_permittivity_33": {"r²SCAN+rVV10": 8.22, "r²SCAN": 8.32, "PBEsol": 9.02, "LDA": 8.49, "HSE06": 8.06}, "static_permittivity_11": {"r²SCAN+rVV10": 7.26, "r²SCAN": 7.34, "PBEsol": 7.99, "LDA": 7.56, "HSE06": 7.05}, "optical_permittivity_33": {"r²SCAN+rVV10": 3.73, "r²SCAN": 3.7, "PBEsol": 4.19, "LDA": 4.09, "HSE06": 3.39}, "optical_permittivity_11": {"r²SCAN+rVV10": 3.66, "r²SCAN": 3.63, "PBEsol": 4.1, "LDA": 4.0, "HSE06": 3.33}, "e33_C_per_m2": {"r²SCAN+rVV10": 1.45, "r²SCAN": 1.39, "PBEsol": 1.38, "LDA": 1.45, "HSE06": 1.31}, "e31_C_per_m2": {"r²SCAN+rVV10": -0.66, "r²SCAN": -0.63, "PBEsol": -0.64, "LDA": -0.67, "HSE06": -0.59}, "e15_C_per_m2": {"r²SCAN+rVV10": -0.49, "r²SCAN": -0.46, "PBEsol": -0.47, "LDA": -0.5, "HSE06": -0.43}, "d33_pm_per_V": {"r²SCAN+rVV10": 15.2, "r²SCAN": 13.9, "PBEsol": 14.6, "LDA": 14.7, "HSE06": 12.3}, "d31_pm_per_V": {"r²SCAN+rVV10": -7.0, "r²SCAN": -6.4, "PBEsol": -6.8, "LDA": -6.9, "HSE06": -5.6}, "d15_pm_per_V": {"r²SCAN+rVV10": -11.4, "r²SCAN": -10.6, "PBEsol": -11.6, "LDA": -11.9, "HSE06": -9.1}, "d33f_pm_per_V": {"r²SCAN+rVV10": 7.35, "r²SCAN": 7.04, "PBEsol": 7.26, "LDA": 7.02, "HSE06": 6.65}, "e31f_C_per_m2": {"r²SCAN+rVV10": -1.47, "r²SCAN": -1.37, "PBEsol": -1.38, "LDA": -1.48, "HSE06": -1.25}, "thickness_coupling_kt2_percent": {"r²SCAN+rVV10": 12.8, "r²SCAN": 11.7, "PBEsol": 11.2, "LDA": 11.9, "HSE06": 10.9}, "C33_GPa": {"r²SCAN+rVV10": 197, "r²SCAN": 197, "PBEsol": 190, "LDA": 206, "HSE06": 198}, "C11_GPa": {"r²SCAN+rVV10": 208, "r²SCAN": 207, "PBEsol": 197, "LDA": 214, "HSE06": 209}, "C12_GPa": {"r²SCAN+rVV10": 124, "r²SCAN": 119, "PBEsol": 115, "LDA": 128, "HSE06": 114}, "C13_GPa": {"r²SCAN+rVV10": 110, "r²SCAN": 105, "PBEsol": 102, "LDA": 115, "HSE06": 100}, "C44_GPa": {"r²SCAN+rVV10": 43, "r²SCAN": 44, "PBEsol": 40, "LDA": 42, "HSE06": 47}, "sound_speed_along_c_km_per_s": {"r²SCAN+rVV10": 6.86, "r²SCAN": 6.85, "PBEsol": 6.7, "LDA": 6.89, "HSE06": 6.85}, "gap_eV": {"r²SCAN+rVV10": 2.03, "r²SCAN": 2.07, "PBEsol": 1.48, "LDA": 1.59, "HSE06": 3.29}, "lattice_constants_A": {"r²SCAN+rVV10": [3.239, 5.157], "r²SCAN": [3.247, 5.174], "PBEsol": [3.245, 5.178], "LDA": [3.205, 5.118], "HSE06": [3.255, 5.182]}, "what_explains_them_in_r²SCAN+rVV10": {"c_over_a": 1.592, "mean_u": 0.3831, "least_and_most_buckling_of_a_column_A": [0.6, 0.61], "volume_per_cation_site_A3": 23.43, "density_g_per_cm3": 4.798, "by_element": {"Zn": {"coordination": 4.0, "bond_A": 1.971, "bader_charge_e": 1.28, "born_charge_11_33_e": [2.01, 2.06], "shift_against_O_pm_per_MV_per_cm": 0.3, "shift_against_O_pm_per_percent_of_strain": 1.35}, "Mg": {"coordination": 4.0, "bond_A": 1.96, "bader_charge_e": 1.73, "born_charge_11_33_e": [1.89, 1.97], "shift_against_O_pm_per_MV_per_cm": 0.26, "shift_against_O_pm_per_percent_of_strain": 1.47}, "O": {"coordination": 4.0, "bond_A": 1.967, "bader_charge_e": -1.43, "born_charge_11_33_e": [-1.97, -2.03]}}, "effective_polar_frequency_11_33_per_cm": [442, 408], "ions'_part_of_the_permittivity_33": {"linear": 4.5, "between fields of ±1 MV/cm": 4.5}, "with_the_ions_clamped": {"e33_C_per_m2": -0.49, "C33_GPa": 294}, "ions'_part_of_e33_C_per_m2": {"linear": 1.94, "between strains of ±0.5%": 1.94}}}}, "changes": {"from": "ZnO, stress-free", "the wurtzite phase's static permittivity along c": {"r²SCAN+rVV10": -1.3, "r²SCAN": -1.33, "PBEsol": -1.84, "LDA": -1.62, "HSE06": -0.98, "methods_agree_on_the_sign": "yes"}, "the wurtzite phase's e33, in C/m²": {"r²SCAN+rVV10": 0.12, "r²SCAN": 0.13, "PBEsol": 0.13, "LDA": 0.13, "HSE06": 0.15, "methods_agree_on_the_sign": "yes"}, "the wurtzite phase's d33 with its plane clamped, in pm/V": {"r²SCAN+rVV10": 1.4, "r²SCAN": 1.33, "PBEsol": 1.51, "LDA": 1.51, "HSE06": 1.35, "methods_agree_on_the_sign": "yes"}, "the wurtzite phase's thickness coupling kt², in %": {"r²SCAN+rVV10": 4.2, "r²SCAN": 3.9, "PBEsol": 4.3, "LDA": 4.4, "HSE06": 3.8, "methods_agree_on_the_sign": "yes"}, "the wurtzite phase's C33, in GPa": {"r²SCAN+rVV10": -26, "r²SCAN": -24, "PBEsol": -27, "LDA": -33, "HSE06": -21, "methods_agree_on_the_sign": "yes"}}, "r²SCAN+rVV10_structure_of_the_wurtzite_phase": {"cell_A": [[9.716, 0.0, 0.0], [0.0, 11.219, 0.0], [0.0, 0.0, 10.315]], "fractional_positions": {"Zn": "0.0001 0.9999 0.9981; 0.1692 0.2487 0.9995; 0.9999 0.1657 0.2484; 0.0002 0.0002 0.4988; 0.1655 0.2520 0.4997; 0.0000 0.1682 0.7492; 0.1696 0.4169 0.7512; 0.9987 0.6654 0.2494; 0.1657 0.9162 0.2509; 0.9995 0.4986 0.5010; 0.0009 0.6673 0.7512; 0.1666 0.9163 0.7504; 0.3335 0.1669 0.2524; 0.5010 0.4162 0.2515; 0.5013 0.2500 0.5015; 0.3360 0.5008 0.0026; 0.4990 0.7510 0.0001; 0.5011 0.9168 0.2502; 0.4996 0.7492 0.5002; 0.4990 0.9158 0.7509; 0.8321 0.2489 0.9994; 0.6667 0.1653 0.2503; 0.6668 0.9987 0.5008; 0.8331 0.2501 0.4998; 0.6664 0.1676 0.7504; 0.8330 0.4172 0.7513; 0.6643 0.4999 0.0007; 0.8333 0.9154 0.2498; 0.6688 0.5004 0.5005; 0.8323 0.7487 0.5007; 0.6666 0.6672 0.7509; 0.8345 0.9179 0.7499", "Mg": "0.1660 0.4162 0.2484; 0.0003 0.4998 0.9983; 0.1652 0.7503 0.0004; 0.1645 0.7503 0.4997; 0.3320 0.0007 0.0004; 0.4995 0.2514 0.0001; 0.3330 0.9997 0.4994; 0.3329 0.1659 0.7493; 0.5006 0.4177 0.7488; 0.3338 0.6682 0.2507; 0.3327 0.5001 0.4997; 0.3329 0.6661 0.7510; 0.6679 0.0001 0.9979; 0.8329 0.4163 0.2483; 0.8347 0.7503 0.9978; 0.6667 0.6676 0.2487", "O": "0.9997 0.9993 0.1904; 0.1671 0.2497 0.1915; 0.9999 0.1669 0.4407; 0.1670 0.4177 0.4392; 0.0006 0.0010 0.6908; 0.1675 0.2504 0.6916; 0.0004 0.1672 0.9410; 0.1679 0.4169 0.9436; 0.9996 0.4983 0.1891; 0.1668 0.7492 0.1914; 0.9993 0.6658 0.4417; 0.1671 0.9163 0.4423; 0.0009 0.4996 0.6932; 0.1676 0.7496 0.6908; 0.0003 0.6662 0.9426; 0.1674 0.9162 0.9422; 0.3331 0.0002 0.1917; 0.5000 0.2499 0.1908; 0.3334 0.1666 0.4442; 0.5002 0.4171 0.4440; 0.3331 0.0002 0.6903; 0.4989 0.2508 0.6937; 0.3354 0.1659 0.9399; 0.4996 0.4165 0.9394; 0.3333 0.5008 0.1949; 0.4999 0.7499 0.1922; 0.3311 0.6666 0.4418; 0.4995 0.9166 0.4420; 0.3348 0.5010 0.6902; 0.4991 0.7492 0.6922; 0.3317 0.6675 0.9419; 0.4994 0.9182 0.9427; 0.6672 0.9995 0.1889; 0.8330 0.2498 0.1915; 0.6667 0.1656 0.4418; 0.8336 0.4162 0.4392; 0.6663 0.0001 0.6928; 0.8329 0.2507 0.6912; 0.6649 0.1666 0.9423; 0.8330 0.4168 0.9431; 0.6669 0.5007 0.1926; 0.8327 0.7493 0.1887; 0.6662 0.6667 0.4394; 0.8334 0.9159 0.4415; 0.6671 0.5007 0.6919; 0.8336 0.7504 0.6925; 0.6669 0.6674 0.9431; 0.8333 0.9163 0.9412"}}, "run_times": ["one phase's search with PET-MAD, and its r²SCAN+rVV10 relaxations in our DFT code (96 atoms): 125 s on 4 vCPUs (AMD EPYC).", "one phase's search with PET-MAD, and its r²SCAN+rVV10 relaxations in our DFT code (96 atoms): 111 s on 8 vCPUs (AMD EPYC).", "r²SCAN+rVV10 relaxations and responses to fields and strains, for 1 phase, in our DFT code (96 atoms): 4,579 s on 8 vCPUs (AMD EPYC).", "the phases relaxed again in r²SCAN, in our DFT code, with steps from PET-MAD (96 atoms): 61 s on 4 vCPUs (AMD EPYC).", "r²SCAN relaxations and responses to fields and strains, for 1 phase, in our DFT code (96 atoms): 3,099 s on 8 vCPUs (AMD EPYC).", "the phases relaxed again in PBEsol, in our DFT code, with steps from PET-MAD (96 atoms): 35 s on 4 vCPUs (AMD EPYC).", "PBEsol relaxations and responses to fields and strains, for 1 phase, in our DFT code (96 atoms): 2,787 s on 8 vCPUs (AMD EPYC).", "the phases relaxed again in LDA, in our DFT code, with steps from PET-MAD (96 atoms): 42 s on 4 vCPUs (AMD EPYC).", "LDA relaxations and responses to fields and strains, for 1 phase, in our DFT code (96 atoms): 2,577 s on 8 vCPUs (AMD EPYC).", "HSE06 relaxations and responses to fields and strains, for 1 phase, in our DFT code (96 atoms): 232 s on one H200."]}